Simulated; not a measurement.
{"reaction": "[Cu(H₂P₂O₇)(H₂O)₅] + e⁻ ⇌ [Cu(H₂P₂O₇)(H₂O)₂]⁻ + 3 H₂O", "what": "Reduction of Cu(II) with 1 × pyrophosphate, at a net charge of 0, to Cu(I), with no proton", "ligand": {"name": "pyrophosphate", "as_a_neutral_molecule": "H₄P₂O₇", "SMILES_without_its_movable_protons,_and_with_its_donors_numbered": "[O-:1]P([O-:2])(=[O:3])OP([O-:4])([O-:5])=[O:6]"}, "about": "An equilibrium in water at 25 °C and infinite dilution, of the sort that decides what wet etches, cleans and polishes dissolve and keep in solution. A complex here has one central atom, and is given in its lowest form found, with whatever number of bound waters that has. Ions and ligands are crossed to fill series, so many of these species would really precipitate, polymerise or react further, or form too slowly to be seen, and none of that is considered.", "series": ["Reduction of M(II) with 1 × pyrophosphate, at a net charge of 0, to M(I), with no proton", "Reduction of Cu(II) with 1 × L, at a net charge of 0, to Cu(I), with no proton", "Reduction of Cu(II) with n × pyrophosphate, at a net charge of +2 − 2n, to Cu(I), with no proton", "Reduction of Cu(II) with 1 × pyrophosphate, at a net charge of q, to Cu(I), with no proton"], "method": {"solvent": "There are two models of the water, both inside a continuum. The fuller one gives each solute 12 explicit outer waters, beyond any that are bound to its centre. The other has no outer waters. The continuum has no hydrogen bonds, and hydrates small or highly charged ions too weakly, so without outer waters a reaction that neutralises charge is often too favourable by many powers of ten.", "structures": "The learned potential OrbMol-v2, with a cheap continuum and corrections from DFT, searched the number of bound waters, the donors, the protons' places, the shape and the conformation. The lowest forms were then relaxed in B3LYP-D4 by PySCF, in C-PCM water with SMD's radii, with def2-SVP on H to F, def2-TZVP on heavier atoms (less the main groups' f functions), and diffuse functions on N, chalcogens and halogens. They were ranked by their free energy in ωB97M-V, the main method, less 8 kJ/mol for each bound water, which is our estimate of its gain from outer waters. The lowest was given outer waters, as were any close second and any likely form with one or two more bound waters, which may last only among outer ones. The lowest of those was then taken, by that method and the potential's vibrations, or by DFT's own where those were in doubt. It's used in every method. The model with no outer waters uses the form from which that cluster was begun, which needn't be its own lowest. Except under its clusters, a species is described below as it is with no outer waters.", "outer_waters": "The learned potential searched about 250 arrangements of the outer waters on that form, and B3LYP-D4 relaxed the whole of the likeliest cluster in which the solute keeps its protons and ligands. Its vibrations are from one-sided differences of DFT's forces, less the potential's estimate of their anharmonic error. A solute X has the chemical potential of X(H₂O)₁₂, less that of (H₂O)₁₂ at a twelfth of the liquid's concentration. One minimum so stands for the liquid's many arrangements. Bound waters may come off as it relaxes, which leaves more than 12 outer ones, and those further ones are subtracted at water's own chemical potential. The solute's conformation isn't searched again among the waters, so it may keep an inner hydrogen bond that they would really open. A free ligand, or an ion with only water's ligands, usually has the mean of two or three independent searches. Any CCSD(T) value with outer waters is ωB97M-V's, plus what CCSD(T) changes in the reaction without them, in which each proton is for this counted as H₃O⁺ less H₂O. There is none if a species has another form among the waters.", "free_energies": "All methods share the terms for nuclear motion: a rigid rotor with B3LYP-D4's unscaled harmonic vibrations, from differences of its forces, with Grimme's free-rotor entropy for modes under about 100 cm⁻¹. Small imaginary wavenumbers, which waters' nearly free turns often give, count as real. The terms include the spin's multiplicity and the symmetry number, which for a complex and its clusters is that of its donors on the nearest ideal polyhedron, halved if it's chiral and its ligand isn't. A linear complex has the whole molecule's, if that is larger. Other forms, conformers and orbital degeneracy aren't counted. Solutes are at 1 mol/L, and water is the pure liquid.", "energies": "Final energies are single points by PySCF, in the def2-TZVPD basis with density fitting, in SMD's continuum of water at 25 °C, with SMD18's radii for Br and I and at least 2 Å for each metal. Elements past Kr have def2's scalar-relativistic core potentials, and there is no other relativity, no spin–orbit coupling and no counterpoise correction. The second continuum is C-PCM, with 1.2 times the van der Waals radii (1.32 Å for H, and at least 2.4 Å for metals) and no surface tensions. The values in a vacuum are on the same structures. There most ions with two or more negative charges don't bind their last electrons, which only the basis holds in. Open shells are unrestricted. Several fillings of the centre's open shell were tried where its levels lie close.", "water": "With outer waters, a water molecule's chemical potential is the step from (H₂O)₁₂ to (H₂O)₁₃, by the means of about 16 searches of each. Without them, it's that of one molecule in the continuum, at 55.34 mol/L.", "protons": "With outer waters, the proton's chemical potential is calculated, as the step from (H₂O)₁₂ to H⁺(H₂O)₁₂. Without them it isn't calculated: its hydration free energy is −1112.5 kJ/mol, which Tissandier and colleagues derived from measurements (as given by Kelly, Cramer and Truhlar, J. Phys. Chem. B 111, 408).", "electrons": "The electron is at the standard hydrogen electrode, with H₂ gas at 1 bar calculated in the same method.", "properties": "Charges, spins and Wiberg's bond orders are of ωB97M-V's orbitals in SMD, in intrinsic atomic orbitals that are built on the free atoms' Hartree–Fock orbitals. The frontier levels are that calculation's too, where the lowest empty one is often a diffuse state, and the dipole is about the centre of mass.", "tests": "Of 464 species that were searched again with twice the starts, 13 came out over 14 kJ/mol lower with outer waters, which is 2.5 powers of ten in a constant, and 13 as much higher. The largest fall was 25 kJ/mol. Of 925 searches of outer waters on ions that had several, 1 ended over 25 kJ/mol above their middle one, or the lower of two. Such a stray is left out, but wouldn't be noticed in a complex with a ligand, which nearly always has only one. In 189 reactions with no outer waters, ωB97M-V/def2-QZVPPD was 2.9 kJ/mol from the main method on average (4.2% of their free energies' mean size). In 189 reactions with no outer waters, ωB97M-V by Psi4 was 0.9 kJ/mol from the main method on average (1.3% of their free energies' mean size).", "runs": "The runs below include those on rival forms, whose warnings needn't apply to the forms that are used."}, "results": [{"model": "with 12 outer waters", "equation": "[Cu(H₂P₂O₇)(H₂O)₅] + e⁻ ⇌ [Cu(H₂P₂O₇)(H₂O)₂]⁻ + 3 H₂O", "known_error": "Against 76 potentials that were measured, or follow from measured constants, ωB97M-V's values with 12 outer waters were 0.20 V off on average (34% of their mean size), with a mean error of +0.12. The other methods' average misses were: PBE0-D3(BJ) 0.19, r²SCAN-D4 0.31, CCSD(T) 0.08 (on 12). Between like-charged cases that differ only in the ion or the ligand, the 104 changes were off by 35% of their measured mean size, and 96% of the 83 of 0.2 V or more had the right sign. Within one oxidation state, the 46 changes were off by 14% of their measured mean size, and 100% of the 35 of 0.2 V or more had the right sign. The check of ωB97M-V, whose marks were 0.3 V, 50% and 85%, was passed. For the 5 with this case's charges, the mean error was +0.05, with a standard deviation of 0.33. For the 12 with this ion, the mean error was −0.09, with a standard deviation of 0.09. Too few have this ligand to give an error for those.", "scatter": "Independent searches of one solute's outer waters scatter by about 6 kJ/mol, which here is a standard deviation of about 0.08 in the value.", "standard potential against the hydrogen electrode, in V": {"ωB97M-V": 0.09, "PBE0-D3(BJ)": 0.27, "r²SCAN-D4": -0.06}, "agreement": "The 3 methods differ in sign, and span 0.33. They share the structures and the model of the water, whose errors aren't in that spread."}, {"model": "with no outer waters", "equation": "[Cu(H₂P₂O₇)(H₂O)₅] + e⁻ ⇌ [Cu(H₂P₂O₇)(H₂O)₂]⁻ + 3 H₂O", "known_error": "Against 76 potentials that were measured, or follow from measured constants, ωB97M-V's values with no outer waters were 0.47 V off on average (83% of their mean size), with a mean error of +0.43. The other methods' average misses were: PBE0-D3(BJ) 0.36, r²SCAN-D4 0.27, LC-ωPBE-D3(BJ) 0.44, CCSD(T) 0.29 (on 12). Between like-charged cases that differ only in the ion or the ligand, the 104 changes were off by 29% of their measured mean size, and 99% of the 83 of 0.2 V or more had the right sign. Within one oxidation state, the 46 changes were off by 18% of their measured mean size, and 100% of the 35 of 0.2 V or more had the right sign. The check of ωB97M-V, whose marks were 0.3 V, 50% and 85%, was missed. For the 5 with this case's charges, the mean error was +0.32, with a standard deviation of 0.23. For the 12 with this ion, the mean error was +0.38, with a standard deviation of 0.18. Too few have this ligand to give an error for those.", "standard potential against the hydrogen electrode, in V": {"ωB97M-V": 0.46, "PBE0-D3(BJ)": 0.29, "r²SCAN-D4": 0.05, "LC-ωPBE-D3(BJ)": 0.57}, "agreement": "The 4 methods agree in sign, and span 0.52, or 113% of ωB97M-V's value. They share the structures and the model of the water, whose errors aren't in that spread.", "in_another_continuum": {"ωB97M-V in C-PCM": 0.48}}], "free_energy's_parts_kJ_per_mol, with H₂ as the reductant": {"ωB97M-V energy in a vacuum": 1326.8, "ωB97M-V SMD solvation": -141.1, "the protons' cited hydration": -1112.5, "B3LYP-D4 nuclear motion, with spin and symmetry": -117.9, "total with no outer waters": -44.7, "ωB97M-V change to the model with outer waters": 36.4, "total with 12 outer waters": -8.3}, "species": [{"species": "[Cu(H₂P₂O₇)(H₂O)₅]", "spin": "doublet", "spins_tried": ["doublet"], "ωB97M-V_⟨S²⟩": 0.751, "coordination_number": 6, "shape": "octahedral", "opposite_each_other": ["H₂O and H₂O", "H₂O and H₂O", "H₂O and phosphoryl O of H₂P₂O₇"], "bonds_to_the_centre": [{"donor": "phosphoryl O of H₂P₂O₇", "B3LYP-D4_lengths_Å": [1.972], "ωB97M-V_bond_orders": [0.22]}, {"donor": "H₂O", "B3LYP-D4_lengths_Å": [2.035, 2.038, 2.041, 2.327, 2.398], "ωB97M-V_bond_orders": [0.18, 0.17, 0.18, 0.07, 0.06]}], "ωB97M-V_charges_e": {"Cu": 1.45, "H₂P₂O₇": -1.63, "H₂O, on average": 0.04}, "ωB97M-V_spin_on_the_centre": 0.79, "the_ligands'_movable_protons_are_on": {"phosphoryl O": 2}, "most_positive_proton": {"on": "O", "ωB97M-V_charge_e": 0.439, "B3LYP-D4_bond_length_Å": 0.972}, "ωB97M-V_levels_eV": {"highest filled": -10.624, "lowest empty": -0.758}, "ωB97M-V_dipole_D": 27.74, "ωB97M-V_SMD_solvation_energy_kJ_per_mol": -298.2, "B3LYP-D4_zero_point_energy_kJ_per_mol": 463.7, "symmetry_number": 4, "searched": {"relaxations by the learned potential": 264, "constitutions ranked by DFT": 32, "forms that DFT began to relax": 9}, "other_forms": [{"form": "[Cu(H₂P₂O₇)(H₂O)₃]", "spin": "doublet", "shape": "square pyramidal", "donors": {"phosphoryl O of H₂P₂O₇": 2, "H₂O": 3}, "the_ligands'_movable_protons_are_on": {"phosphoryl O": 2}, "free_energy_above_it_with_no_outer_waters_kJ_per_mol": {"ωB97M-V": -13.2, "PBE0-D3(BJ)": -14.0, "r²SCAN-D4": -9.5, "LC-ωPBE-D3(BJ)": -21.3}}, {"form": "[Cu(H₂P₂O₇)(H₂O)₄]", "spin": "doublet", "shape": "square pyramidal", "donors": {"phosphoryl O of H₂P₂O₇": 1, "H₂O": 4}, "the_ligands'_movable_protons_are_on": {"phosphoryl O": 2}, "free_energy_above_it_with_no_outer_waters_kJ_per_mol": {"ωB97M-V": 1.8, "PBE0-D3(BJ)": -2.8, "r²SCAN-D4": -0.2, "LC-ωPBE-D3(BJ)": -3.8}}], "B3LYP-D4_harmonic_wavenumbers_cm⁻¹": "22 33 53 59 68 70 86 96 111 117 129 139 142 163 170 179 186 196 211 225 246 286 290 309 313 316 334 346 366 374 383 395 408 413 437 442 456 479 499 502 527 556 640 659 668 686 751 824 872 906 931 945 982 1021 1052 1079 1202 1241 1577 1578 1593 1602 1614 3166 3326 3472 3730 3735 3737 3762 3782 3784 3813 3822 3840", "B3LYP-D4_atoms_Å": "Cu 0.000 0.000 0.000; O -1.243 0.561 1.425; P -1.481 2.005 1.827; O -1.486 3.019 0.739; O -2.862 2.103 2.611; O -0.377 2.392 2.928; P 0.530 1.442 3.909; O -0.513 0.334 4.418; O 0.923 2.280 5.066; O 1.587 0.791 3.058; O 1.015 -1.155 1.332; O -1.495 -1.676 -0.612; O 1.639 1.687 0.467; O -0.791 1.350 -1.311; O 1.235 -0.665 -1.478; H 1.797 1.502 1.421; H -2.196 -1.768 0.052; H 1.598 -1.548 -1.297; H 1.246 -0.534 2.081; H -1.579 1.003 -1.761; H -1.113 2.099 -0.744; H -0.722 -0.345 3.752; H 0.443 -1.837 1.720; H -2.943 1.511 3.381; H -1.099 -2.559 -0.677; H 0.802 -0.733 -2.346; H 2.464 1.445 0.021", "forms_compared_with_outer_waters": {"about": "Each is from its own search, and as DFT left it. Their free energies are by ωB97M-V and the learned potential's vibrations, and are unsure by about 10 kJ/mol. ", "forms": [{"form": "[Cu(H₂P₂O₇)(H₂O)₅]", "spin": "doublet", "shape": "octahedral", "donors": {"phosphoryl O of H₂P₂O₇": 1, "H₂O": 5}, "the_ligands'_movable_protons_are_on": {"phosphoryl O": 2}, "free_energy_kJ_per_mol": 0}, {"form": "[Cu(H₂P₂O₇)(H₂O)₃]", "spin": "doublet", "shape": "square pyramidal", "donors": {"phosphoryl O of H₂P₂O₇": 2, "H₂O": 3}, "the_ligands'_movable_protons_are_on": {"phosphoryl O": 2}, "free_energy_kJ_per_mol": 21}]}, "its_clusters_with_outer_waters": [{"hydrogen_bonds_given_to_the_outer_waters": 9, "hydrogen_bonds_taken_from_them": 6, "ωB97M-V_charge_on_them_e": 0.35, "B3LYP-D4_bonds_to_the_centre_Å": {"phosphoryl O of H₂P₂O₇": [1.957], "H₂O": [2.002, 2.062, 2.081, 2.361, 2.443]}, "ωB97M-V_chemical_potential_less_that_with_no_outer_waters_kJ_per_mol": -44.5}], "the_first_cluster's_B3LYP-D4_atoms_Å": "Cu 0.000 0.000 0.000; O -1.270 0.526 1.393; P -1.403 1.916 1.975; O -1.362 3.056 1.004; O -2.698 1.901 2.867; O -0.205 2.165 3.014; P 0.625 1.195 4.021; O -0.424 0.130 4.534; O 0.999 2.080 5.172; O 1.724 0.555 3.222; O 0.932 -1.246 1.382; O -1.545 -1.701 -0.542; O 1.857 1.484 0.565; O -0.732 1.490 -1.222; O 1.134 -0.572 -1.548; H 1.893 1.374 1.537; H -2.115 -1.914 0.232; H 1.644 -1.386 -1.386; H 1.339 -0.628 2.048; H -1.516 1.124 -1.700; H -1.063 2.191 -0.613; H -0.584 -0.690 3.974; H 0.245 -1.711 1.928; H -2.792 2.713 3.522; H -1.031 -2.516 -0.758; H 0.631 -0.702 -2.402; H 2.629 0.964 0.247; O -1.209 3.084 6.492; H -0.909 3.823 7.043; H -0.389 2.731 6.068; O 1.140 4.770 4.415; H 1.138 3.821 4.679; H 1.992 4.904 3.974; O -1.073 5.314 2.805; H -0.249 5.116 3.310; H -1.100 4.646 2.089; O 2.513 -2.656 -0.253; H 2.039 -2.294 0.536; H 3.114 -3.347 0.065; O -2.801 3.889 4.419; H -2.244 3.633 5.199; H -2.234 4.514 3.898; O -0.227 -0.757 -3.834; H -0.271 -1.647 -4.214; H -1.142 -0.563 -3.521; O -0.891 -2.091 3.155; H -1.767 -2.161 2.687; H -0.787 -2.902 3.674; O -2.517 -0.125 -2.475; H -2.347 -0.806 -1.773; H -3.468 -0.129 -2.657; O 4.036 -0.162 -0.140; H 3.622 -1.043 -0.246; H 4.418 0.036 -1.008; O 0.060 -3.861 -1.090; H 0.960 -3.530 -0.876; H 0.096 -4.093 -2.030; O -3.129 -2.154 1.680; H -3.722 -1.391 1.918; H -3.686 -2.947 1.710; O -4.638 -0.035 2.407; H -3.992 0.686 2.578; H -5.198 0.296 1.688"}, {"species": "[Cu(H₂P₂O₇)(H₂O)₂]⁻", "spin": "singlet", "coordination_number": 3, "shape": "distorted T-shaped", "opposite_each_other": ["H₂O and phosphoryl O of H₂P₂O₇"], "bonds_to_the_centre": [{"donor": "phosphoryl O of H₂P₂O₇", "B3LYP-D4_lengths_Å": [1.916], "ωB97M-V_bond_orders": [0.22]}, {"donor": "H₂O", "B3LYP-D4_lengths_Å": [1.98, 2.311], "ωB97M-V_bond_orders": [0.17, 0.07]}], "ωB97M-V_charges_e": {"Cu": 0.73, "H₂P₂O₇": -1.78, "H₂O, on average": 0.03}, "the_ligands'_movable_protons_are_on": {"phosphoryl O": 2}, "most_positive_proton": {"on": "O", "ωB97M-V_charge_e": 0.44, "B3LYP-D4_bond_length_Å": 0.971}, "ωB97M-V_levels_eV": {"highest filled": -8.569, "lowest empty": 0.58}, "ωB97M-V_dipole_D": 13.48, "ωB97M-V_SMD_solvation_energy_kJ_per_mol": -346.8, "B3LYP-D4_zero_point_energy_kJ_per_mol": 265.8, "symmetry_number": 1, "searched": {"relaxations by the learned potential": 264, "constitutions ranked by DFT": 32, "forms that DFT began to relax": 9}, "other_forms": [{"form": "[Cu(H₂P₂O₇)(H₂O)]⁻", "spin": "singlet", "shape": "T-shaped", "donors": {"phosphoryl O of H₂P₂O₇": 2, "H₂O": 1}, "the_ligands'_movable_protons_are_on": {"phosphoryl O": 2}, "free_energy_above_it_with_no_outer_waters_kJ_per_mol": {"ωB97M-V": -9.8, "PBE0-D3(BJ)": -5.8, "r²SCAN-D4": -4.7, "LC-ωPBE-D3(BJ)": -10.0}}, {"form": "[Cu(H₂P₂O₇)(H₂O)₃]⁻", "spin": "singlet", "shape": "tetrahedral", "donors": {"phosphoryl O of H₂P₂O₇": 1, "H₂O": 3}, "the_ligands'_movable_protons_are_on": {"phosphoryl O": 2}, "free_energy_above_it_with_no_outer_waters_kJ_per_mol": {"ωB97M-V": 9.8, "PBE0-D3(BJ)": 12.0, "r²SCAN-D4": 10.6, "LC-ωPBE-D3(BJ)": 14.5}}], "B3LYP-D4_harmonic_wavenumbers_cm⁻¹": "17 33 52 60 63 85 108 114 166 191 200 235 256 304 307 317 341 377 393 415 422 441 444 467 488 517 567 603 676 684 821 836 867 910 1004 1060 1080 1169 1211 1261 1580 1596 3250 3317 3748 3750 3812 3820", "B3LYP-D4_atoms_Å": "Cu 0.000 0.000 0.000; O 0.925 -4.246 -0.748; P 0.639 -3.055 0.087; O -0.555 -3.360 1.101; O 0.374 -1.761 -0.656; O 1.899 -2.800 1.082; P 1.963 -1.989 2.496; O 0.550 -1.828 2.972; O 2.835 -0.792 2.323; O 2.784 -3.007 3.421; O -0.967 1.617 0.610; O 2.062 0.958 0.415; H -0.451 -2.800 1.920; H 2.288 -3.805 3.673; H -1.838 1.785 0.215; H -0.465 2.441 0.498; H 2.625 0.813 -0.360; H 2.417 0.343 1.108", "forms_compared_with_outer_waters": {"about": "Each is from its own search, and as DFT left it. Their free energies are by ωB97M-V and the learned potential's vibrations, and are unsure by about 10 kJ/mol. ", "forms": [{"form": "[Cu(H₂P₂O₇)(H₂O)₂]⁻", "spin": "singlet", "shape": "seesaw", "donors": {"phosphoryl O of H₂P₂O₇": 2, "H₂O": 2}, "the_ligands'_movable_protons_are_on": {"phosphoryl O": 2}, "free_energy_kJ_per_mol": 0}, {"form": "[Cu(H₂P₂O₇)(H₂O)]⁻", "spin": "singlet", "shape": "trigonal planar", "donors": {"phosphoryl O of H₂P₂O₇": 2, "H₂O": 1}, "the_ligands'_movable_protons_are_on": {"phosphoryl O": 2}, "free_energy_kJ_per_mol": 6}, {"form": "[Cu(H₂P₂O₇)(H₂O)₃]⁻", "spin": "singlet", "shape": "tetrahedral", "donors": {"phosphoryl O of H₂P₂O₇": 1, "H₂O": 3}, "the_ligands'_movable_protons_are_on": {"phosphoryl O": 2}, "free_energy_kJ_per_mol": 14}]}, "its_clusters_with_outer_waters": [{"its_form_in_this_cluster": {"form": "[Cu(H₂P₂O₇)(H₂O)₂]⁻", "spin": "singlet", "shape": "seesaw", "donors": {"phosphoryl O of H₂P₂O₇": 2, "H₂O": 2}, "the_ligands'_movable_protons_are_on": {"phosphoryl O": 2}}, "hydrogen_bonds_given_to_the_outer_waters": 4, "hydrogen_bonds_taken_from_them": 8, "ωB97M-V_charge_on_them_e": -0.11, "B3LYP-D4_bonds_to_the_centre_Å": {"phosphoryl O of H₂P₂O₇": [1.982, 2.344], "H₂O": [2.008, 2.428]}, "ωB97M-V_chemical_potential_less_that_with_no_outer_waters_kJ_per_mol": -42.3}], "the_first_cluster's_B3LYP-D4_atoms_Å": "Cu 0.000 0.000 0.000; O 0.459 -4.176 -1.471; P 0.052 -3.111 -0.509; O -1.382 -3.474 0.058; O 0.087 -1.692 -1.029; O 1.022 -3.209 0.776; P 1.501 -2.146 1.910; O 0.421 -1.090 2.032; O 2.868 -1.652 1.556; O 1.579 -3.043 3.194; O -0.805 1.762 0.528; O 2.325 0.690 0.113; H -1.711 -2.925 0.845; H 0.667 -3.355 3.559; H -1.119 2.301 -0.214; H -0.065 2.281 0.957; H 2.720 0.551 -0.777; H 2.640 -0.069 0.650; O 1.380 2.737 1.704; H 1.893 2.130 1.125; H 1.239 2.206 2.525; O -2.027 -2.128 2.191; H -2.774 -1.511 2.192; H -1.197 -1.580 2.200; O -1.048 -6.386 3.424; H -1.285 -6.370 2.458; H -1.803 -6.804 3.865; O 4.215 -2.166 -0.769; H 3.957 -1.411 -1.347; H 3.714 -2.026 0.070; O 0.868 0.973 3.775; H 0.672 0.207 3.182; H 0.036 1.152 4.237; O 3.198 -4.405 -2.066; H 2.237 -4.339 -1.885; H 3.578 -3.624 -1.602; O -0.714 -3.779 4.079; H -0.867 -4.735 3.856; H -1.346 -3.275 3.524; O 1.129 -1.107 -3.478; H 0.534 -0.469 -3.898; H 0.693 -1.343 -2.623; O -1.635 -6.244 0.785; H -1.657 -5.290 0.571; H -0.843 -6.564 0.290; O 3.338 -0.051 -2.335; H 2.563 -0.379 -2.862; H 3.906 0.439 -2.948; O 0.616 -6.801 -0.728; H 1.411 -6.907 -0.183; H 0.625 -5.853 -1.008; O 6.912 -2.095 -0.236; H 7.071 -1.270 0.246; H 5.939 -2.094 -0.416"}], "run_times": ["a search by a learned potential (OrbMol-v2, with a cheap continuum), with single points and forces by B3LYP-D4 in C-PCM water in PySCF, 2 runs (21 to 27 atoms): 707 to 1,277 s each on 16 vCPUs (AMD EPYC).", "relaxation of the likeliest forms by B3LYP-D4 in C-PCM water, in PySCF (27 atoms): 1,840 s on 16 vCPUs (AMD EPYC).", "a search by a learned potential (OrbMol-v2, with a cheap continuum), with single points by B3LYP-D4 in C-PCM water in PySCF (3 atoms): 18 s on 8 vCPUs (AMD EPYC).", "relaxation of the likeliest forms by B3LYP-D4 in C-PCM water, in PySCF (3 atoms): 17 s on 4 vCPUs (AMD EPYC).", "vibrations by B3LYP-D4 in C-PCM water, in PySCF, 2 runs (2 to 3 atoms): 5 to 7 s each on 4 vCPUs (AMD EPYC).", "def2-TZVPD single points in PySCF, in four functionals in SMD water, and in ωB97M-V also in C-PCM and a vacuum, 7 runs (2 to 21 atoms): 5 to 1,492 s each on 4 vCPUs (AMD EPYC).", "def2-TZVPD single points in PySCF, in four functionals in SMD water, and in ωB97M-V also in C-PCM and a vacuum, 3 runs (24 to 27 atoms): 1,119 to 1,393 s each on 8 vCPUs (AMD EPYC, Intel Xeon).", "vibrations by B3LYP-D4 in C-PCM water, in PySCF, 4 runs (15 to 21 atoms): 307 to 1,077 s each on 16 vCPUs (AMD EPYC).", "vibrations by B3LYP-D4 in C-PCM water, in PySCF, 2 runs (24 to 27 atoms): 696 to 1,110 s each on 32 vCPUs (AMD EPYC, Intel Xeon).", "a search of outer waters by a learned potential (OrbMol-v2, with a cheap continuum), 6 runs (51 to 63 atoms): 631 to 1,249 s each on 32 vCPUs (AMD EPYC, Intel Xeon).", "relaxation with outer waters by B3LYP-D4 in C-PCM water, in PySCF, 4 runs (57 to 63 atoms): 1,257 to 1,703 s each on 32 vCPUs (AMD EPYC).", "def2-TZVPD single points in PySCF, in three functionals in SMD water, 6 runs (51 to 63 atoms): 699 to 5,449 s each on 32 vCPUs (AMD EPYC, Intel Xeon).", "vibrations with outer waters by B3LYP-D4 in C-PCM water, in PySCF, 10 runs (54 to 63 atoms): 1,834 to 3,513 s each on 32 vCPUs (AMD EPYC, Intel Xeon).", "relaxation of the likeliest forms by B3LYP-D4 in C-PCM water, in PySCF (21 atoms): 1,158 s on 8 vCPUs (AMD EPYC).", "a search for forms with more bound waters by a learned potential (OrbMol-v2, with a cheap continuum), with single points by B3LYP-D4 in C-PCM water in PySCF (21 atoms): 72 s on 8 vCPUs (AMD EPYC).", "relaxation with outer waters by B3LYP-D4 in C-PCM water, in PySCF, 2 runs (51 to 54 atoms): 824 to 1,186 s each on 16 vCPUs (AMD EPYC).", "relaxation by B3LYP-D4 in C-PCM water, in PySCF (2 atoms): 17 s on 4 vCPUs (AMD EPYC)."]}